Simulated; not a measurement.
{"formula": "ScFeRh4Al2", "space_group": "P4/mmm", "property": "relaxed structure and formation energy", "method": {"name": "r²SCAN", "program": "dft", "known_error": "On magnetic metals in our tests, it missed measured formation enthalpies by 0.08 eV per atom and volumes by 2% on average. Its competing phases and elements may have used one too. Put on one zero, their energies agreed within 0.13 meV per atom in nine of ten, but about one magnetic run in fifty ended in another state."}, "notes": ["A learned potential took the relaxation's first steps, and DFT finished it. No distortion of lower symmetry was looked for, except any that an order of spins or orbitals brings, so the crystal may be unstable against one.", "The hull is built from a list of measured and predicted phases of these elements, in the same method. Most of those were relaxed by a learned potential and then loosely by DFT, which in a few left the potential's cell as it was.", "In our tests the cohesive energies of 22 transition metals missed by 0.4 eV per atom on average, and a compound carries its elements' errors in proportion.", "The states at the Fermi level are averaged over about 0.1 eV.", "A label such as Al1 counts that element's sites, in the structure's order.", "Our list of phases has no other structure of this formula, so none was compared.", "r²SCAN puts the magnetic metals Cr, Fe and Co too low in energy beside many of their compounds, so one that has been made can seem unstable, most of all where that element is among its competing phases. In our tests, the formation energies of CoSb, Co₂P, Zr₂Co, HfCo₂, FeGe, FeSi and Cr₃Si lay about 0.1 to 0.2 eV per atom above measured ones, but those of Pt's alloys with Cr or Fe (CrPt₃, FePt, FePt₃ and Fe₃Pt) lay about as far below.", "r²SCAN can give a metal moments that are too large, or that the real one lacks, and can choose the wrong order."], "structure": {"cell": {"a": 4.288, "c": 6.098}, "sites": [["Sc", "1a", 0, 0, 0], ["Fe", "1d", 0.5, 0.5, 0.5], ["Rh", "4i", 0, 0.5, 0.2607], ["Al", "1b", 0, 0, 0.5], ["Al", "1c", 0.5, 0.5, 0]], "relaxed_in": "r²SCAN", "before_relaxation": {"source": "a calculated one from the Open Quantum Materials Database", "space_group": "P4/mmm", "cell": {"a": 4.321, "c": 6.137}, "sites": [["Sc", "1a", 0, 0, 0], ["Fe", "1d", 0.5, 0.5, 0.5], ["Rh", "4i", 0, 0.5, 0.2613], ["Al", "1b", 0, 0, 0.5], ["Al", "1c", 0.5, 0.5, 0]]}}, "values": {"formation_energy_eV_per_atom": -0.942, "energy_above_hull_meV_per_atom": 0, "cohesive_energy_eV_per_atom": 5.65, "band_gap_eV": 0.0, "states_at_fermi_level_per_eV_per_atom": 0.19, "unenhanced_sommerfeld_coefficient_mJ_per_K2_per_mol_of_atoms": 0.44, "density_g_per_cm3": 8.39, "volume_Å3_per_atom": 14.02, "magnetic_order": "antiferromagnetic", "kind_of_order_is_decided_in_this_method": true, "net_moment_μB_per_formula_unit": 0.0, "dimensions_of_bonding": 3, "is_polar": false, "nearest_neighbours_Å": {"Fe–Rh": 2.59, "Rh–Al": 2.59, "Sc–Rh": 2.67}, "neighbours": {"Sc": "8 Rh at 2.67 Å and 6 Al (4 at 3.03 and 2 at 3.05 Å)", "Fe": "8 Rh at 2.59 Å and 6 Al (4 at 3.03 and 2 at 3.05 Å)", "Rh": "2 Fe at 2.59 Å, 4 Al (2 at 2.59 and 2 at 2.67 Å), 2 Sc at 2.67 Å and 5 Rh (1 at 2.92 and 4 at 3.03 Å)", "Al1": "8 Rh at 2.59 Å, 4 Fe at 3.03 Å and 2 Sc at 3.05 Å", "Al2": "8 Rh at 2.67 Å, 4 Sc at 3.03 Å and 2 Fe at 3.05 Å"}, "lowest_mixture_of_other_formulas": [{"formula": "Rh2FeAl", "space_group": "Fm-3m", "share_of_atoms": 0.5, "formation_energy_eV_per_atom": -0.721, "structure_is_from": "the Materials Project"}, {"formula": "ScRh2Al", "space_group": "Fm-3m", "share_of_atoms": 0.5, "formation_energy_eV_per_atom": -1.161, "structure_is_from": "the Materials Project"}], "energy_above_that_mixture_meV_per_atom": -1}, "notes_on_the_results": {"notes": ["The formation energy is relative to hcp Sc (ferromagnetic in r²SCAN, unlike the real metal; the moments lower that metal by about 40 meV per Sc atom), ferromagnetic bcc Fe, fcc Rh and fcc Al.", "It has no gap, as the valence and conduction bands overlap, by at least 0.50 eV."]}, "run_times": {"relaxation_and_ground_state": ["The learned potential PET-OMat, first guess at the structure, which DFT may not use (8 atoms): 11 s on 4 vCPUs (AMD EPYC).", "r²SCAN single point, 10 runs: from 8 s (8 atoms, 392 k-points, light settings) to 35 s (16 atoms, 200 k-points, spin-polarised, light settings) on 4 vCPUs (AMD EPYC), summing to 3.0 min.", "r²SCAN single point, 3 runs (16 atoms, spin-polarised): from 11 s (250 k-points, light settings) to 13 s (384 k-points) on 16 vCPUs (AMD EPYC), summing to 37 s.", "r²SCAN relaxation, 2 runs (spin-polarised): 12 s (8 atoms, 360 k-points, 5 steps) and 17 s (16 atoms, 243 k-points, 4 steps) on 16 vCPUs (AMD EPYC).", "r²SCAN single point (8 atoms, 392 k-points, spin-polarised, light settings): 26 s on 4 vCPUs (AMD EPYC).", "r²SCAN single point with band energies, 3 runs (16 atoms, 384 k-points, spin-polarised): from 24 s (bands at 38 k-points) to 46 s (bands at 335 k-points) on 16 vCPUs (AMD EPYC), summing to 96 s.", "Together these used 58 vCPU-minutes."]}}